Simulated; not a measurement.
{"formula": "MgB9N", "space_group": "R-3m", "property": "point defect", "of": {"defect": "N vacancy"}, "method": {"name": "DD-RSH-CAM supercell at one k-point, with the atoms held where r²SCAN left them after a search in PBEsol, and corrected for its size", "program": "VASP 6.6.1, with our DFT code for the band gap and the permittivities, our DFT code for the step to the valence-band top, and pydefect 0.10.1 for the correction", "known_error": "Seven anion vacancies' levels were 0.2 eV from measured ones on average. Any check of this hybrid's levels against measurement, here or in the notes, used r²SCAN's step from the supercell's highest filled level to the valence-band top. None was repeated with the hybrid's own step, which is used here. That step is calculated in our DFT code, and is taken to be the same in VASP."}, "notes": ["Charges from +3 to −1 were calculated, in a supercell of 88 atoms whose images lie 9.2 Å apart. There, at one mean-value k-point, away from Γ, VASP relaxed 14 defect structures with PBEsol, and then, with r²SCAN, the best at each charge that the defect held. A relaxation stops, often at its first step in the second functional, once it is predicted to gain under 4 meV more in the first or 8 meV in the second, and that gain is counted. One that runs out of steps may have up to 50 meV left. The size correction (after Kumagai and Oba) uses a static permittivity of 9.3 to 17.5 by axis.", "The remaining notes are on the crystal's structure and ground state.", "The gap in r²SCAN is typically 20 to 30% too narrow, by our tests."], "structure": {"cell": {"a": 5.478, "c": 19.987}, "sites": [["Mg", "6c", 0, 0, 0.1959], ["B", "18h", 0.1059, 0.8941, 0.5362], ["B", "18h", 0.1078, 0.8922, 0.0676], ["B", "18h", 0.1562, 0.8438, 0.6827], ["N", "6c", 0, 0, 0.3004]], "relaxed_in": "r²SCAN", "starting_structure": "a measured one from the Crystallography Open Database"}, "values": {"host_band_gap_eV": 2.59, "stable_charges": [1, 0], "further_charges_may_be_stable": true, "transition_levels": [{"charges": "+1/0", "above_valence_band_eV": 2.04, "below_conduction_band_eV": 0.55}]}, "ground_state": {"method": "r²SCAN", "program": "our DFT code", "energy_above_hull_meV_per_atom": 0, "magnetic_order": "none"}, "notes_on_the_results": {"notes": ["VASP then ran DD-RSH-CAM on three of the defect's structures and on the perfect cell, with the atoms held. Those are the states that were stable in r²SCAN or might become so, and the hybrid hasn't tested any other charge. The valence-band top is the perfect cell's highest level, moved by DD-RSH-CAM's own step from its k-point to the true top, and the gap of 2.6 eV is DD-RSH-CAM's by our DFT code. The step from the perfect cell's highest filled level to the valence-band top is 0.57 eV, by two DD-RSH-CAM runs in our DFT code on r²SCAN's structures: the perfect supercell at its one k-point, and the crystal's own cell on a k-mesh. Having only one k-point shifts that level, usually downwards through the exact exchange, and counting the step from it cancels that error. DD-RSH-CAM's share of exact exchange falls from 100% at short range to 14% at long range, which is the inverse of the crystal's electronic permittivity, and is half way between at 0.3 Å.", "As the Fermi level rises through the gap, the defect's charge goes from +1 to 0. (+1/0) lies 2.04 eV above the valence-band top and 0.55 eV below the conduction-band bottom. No negative state was found to be stable in the gap (but no starting structure put a second electron into the first one's distortion).", "Counting from the valence-band top, the study from r²SCAN's energies, in HSE06's gap of 2.4 eV, has (+1/0) at 1.75 eV. That puts (+1/0) 0.61 eV below HSE06's conduction-band bottom. That study's energy at a charge of 0 isn't plain r²SCAN's, whose self-interaction tends to spread a carrier. The trapped electron's energy is taken from its orbital, as calculated in the same structure without that carrier. Not all of that study's levels are settled.", "At a charge of +1, its 3 nearest B (at first 1.52 Å away) move about 0.05 Å inwards. At a charge of 0, with one unpaired electron and 53% of the atoms' spin on one B, its 3 nearest B (at first 1.52 Å away) move by under 0.05 Å on average.", "With self-interaction taken out, the study in r²SCAN traps an electron 0.61 eV from the conduction-band bottom, at a charge of 0. Methods can differ by half an eV or more on such a carrier, even on one structure."]}, "run_times": {"this_property": ["Our DFT code, r²SCAN DFPT permittivity and Born charges with their ground state (22 atoms, 108 k-points, 108-point k-mesh for the density and further k-points of its own for the field's response): 44 s on 4 vCPUs (Intel Xeon 6975P-C).", "Our DFT code, RPA@r²SCAN dielectric matrix at one q-point with its ground state (22 atoms, 4 k-points, 722 empty bands, 150 eV screening cutoff): 20 s on 16 vCPUs (AMD EPYC).", "Our DFT code, DD-RSH-CAM single point (22 atoms, 108 k-points): 33 s on 16 vCPUs (Intel Xeon).", "Our DFT code, DD-RSH-CAM's screened stand-in single point with band energies (22 atoms, 108 k-points, bands at 3 k-points): 42 s on 16 vCPUs (AMD EPYC).", "Our DFT code, r²SCAN single point (22 atoms, 108 k-points): 7 s on 4 vCPUs (Intel Xeon 6975P-C).", "Our DFT code, HSE06 single point with band energies (22 atoms, 108 k-points, bands at 3 k-points): 1.8 min on 16 vCPUs (Intel Xeon).", "Our DFT code, r²SCAN single point with band energies (22 atoms, 128 k-points, bands at 4 k-points): 5 s on 4 vCPUs (Intel Xeon 6975P-C).", "Our DFT code, r²SCAN DFPT Γ-point phonons, permittivity and Born charges with their ground state (22 atoms, 108 k-points, 108-point k-mesh for the density and further k-points of its own for the field's response): 21 s on 16 vCPUs (AMD EPYC).", "pydefect, finite-size charge corrections, 32 runs: 2 to 7 s each on 4 vCPUs, summing to 1.9 min.", "Our DFT code, DD-RSH-CAM single point of the perfect supercell for the step to the valence-band top (88 atoms, 1 k-point): 14 s on 16 vCPUs (Intel Xeon).", "Our DFT code, DD-RSH-CAM single point with band edges for the step to the valence-band top (22 atoms, 144 k-points): 58 s on 16 vCPUs (Intel Xeon).", "Its runs, timed or not, include those on the perfect crystal, and the semilocal search for the defect's structures."]}}